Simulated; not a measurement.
{"formula": "MgScInS4", "space_group": "Imma", "property": "infrared spectrum", "method": {"name": "r²SCAN, from the harmonic vibrations at Γ and the Born charges", "program": "dft", "known_error": "In our tests of r²SCAN on 200 measured infrared and Raman lines of 41 crystals, half of the frequencies were within 1.6% and nine in ten within 7%, soft ones worst, but no intensity was compared with a measurement."}, "notes": ["By symmetry, the optical modes are 5Ag + 2B1g + 4B2g + 4B3g, seen in Raman spectra alone; 8B1u + 6B2u + 6B3u, seen in infrared spectra alone; and 4Au, seen in neither.", "Only a few kinds of bond are examined in naming a mode's motion, so it may also stretch others.", "The lines are at their harmonic, transverse frequencies. Stability away from Γ wasn't calculated. Intensities are areas, averaged over directions and for a mole of the formula as it's written. A relative one has the largest as 100, and is null where symmetry forbids the line. Brackets give the direction of the field that is absorbed. Only the main shares of the kinetic energy are given.", "The remaining notes are on the crystal's structure and ground state.", "The gap in r²SCAN is typically 20 to 30% too narrow, by our tests."], "structure": {"cell": {"a": 7.534, "b": 7.568, "c": 10.73}, "sites": [["Mg", "4c", 0.25, 0.25, 0.25], ["Sc", "4a", 0, 0, 0], ["In", "4e", 0, 0.25, 0.6333], ["S", "8h", 0, 0.0198, 0.2393], ["S", "8i", 0.2349, 0.25, 0.0064]], "relaxed_in": "r²SCAN", "starting_structure": "a calculated one from the Alexandria database"}, "values": {"infrared_active_lines": 20, "strongest_line_cm-1": 289, "its_intensity_km_per_mol": 796, "total_intensity_km_per_mol": 4125, "highest_polar_longitudinal_frequency_cm-1": 404, "lines": [{"frequency_cm-1": 83, "symmetry": "B3u (∥ a)", "relative_intensity": 7, "raman_active": false, "kinetic_energy": "S 44%, In 38%, Mg 17%"}, {"frequency_cm-1": 88, "symmetry": "B2u (∥ b)", "relative_intensity": 0, "raman_active": false, "kinetic_energy": "In 35%, Sc 34%, S 31%"}, {"frequency_cm-1": 95, "symmetry": "B1u (∥ c)", "relative_intensity": 4, "raman_active": false, "kinetic_energy": "In 38%, S 38%"}, {"frequency_cm-1": 101, "symmetry": "B3g", "relative_intensity": null, "raman_active": true, "kinetic_energy": "In 80%, S 20%"}, {"frequency_cm-1": 101, "symmetry": "Ag", "relative_intensity": null, "raman_active": true, "kinetic_energy": "In 81%, S 19%"}, {"frequency_cm-1": 103, "symmetry": "B3u (∥ a)", "relative_intensity": 0, "raman_active": false, "kinetic_energy": "S 44%, Mg 40%, Sc 16%"}, {"frequency_cm-1": 103, "symmetry": "B2u (∥ b)", "relative_intensity": 0, "raman_active": false, "kinetic_energy": "Sc 48%, S 39%"}, {"frequency_cm-1": 104, "symmetry": "Au", "relative_intensity": null, "raman_active": false, "kinetic_energy": "Sc 45%, S 39%, Mg 15%"}, {"frequency_cm-1": 104, "symmetry": "B2g", "relative_intensity": null, "raman_active": true, "kinetic_energy": "In 84%, S 16%"}, {"frequency_cm-1": 145, "symmetry": "Au", "relative_intensity": null, "raman_active": false, "kinetic_energy": "Mg 38%, S 32%, Sc 30%"}, {"frequency_cm-1": 147, "symmetry": "B1u (∥ c)", "relative_intensity": 0, "raman_active": false, "kinetic_energy": "Mg 41%, Sc 35%, S 24%"}, {"frequency_cm-1": 171, "symmetry": "B2g", "relative_intensity": null, "raman_active": true, "kinetic_energy": "S 95%"}, {"frequency_cm-1": 173, "symmetry": "B1g", "relative_intensity": null, "raman_active": true, "kinetic_energy": "S 100%"}, {"frequency_cm-1": 189, "symmetry": "Ag", "relative_intensity": null, "raman_active": true, "kinetic_energy": "S 94%"}, {"frequency_cm-1": 199, "symmetry": "B3g", "relative_intensity": null, "raman_active": true, "kinetic_energy": "S 98%"}, {"frequency_cm-1": 204, "symmetry": "B1g", "relative_intensity": null, "raman_active": true, "kinetic_energy": "S 100%"}, {"frequency_cm-1": 232, "symmetry": "B3u (∥ a)", "relative_intensity": 5, "raman_active": false, "kinetic_energy": "Mg 49%, S 49%", "motion": "stretches Mg–S"}, {"frequency_cm-1": 236, "symmetry": "B2u (∥ b)", "relative_intensity": 74, "raman_active": false, "kinetic_energy": "S 55%, Sc 44%"}, {"frequency_cm-1": 241, "symmetry": "B2g", "relative_intensity": null, "raman_active": true, "kinetic_energy": "S 97%"}, {"frequency_cm-1": 244, "symmetry": "B1u (∥ c)", "relative_intensity": 31, "raman_active": false, "kinetic_energy": "S 47%, Mg 42%", "motion": "stretches Mg–S"}, {"frequency_cm-1": 248, "symmetry": "Au", "relative_intensity": null, "raman_active": false, "kinetic_energy": "S 62%, Sc 20%, Mg 18%"}, {"frequency_cm-1": 251, "symmetry": "Ag", "relative_intensity": null, "raman_active": true, "kinetic_energy": "S 96%"}, {"frequency_cm-1": 251, "symmetry": "B3u (∥ a)", "relative_intensity": 2, "raman_active": false, "kinetic_energy": "S 42%, Sc 32%, In 23%", "motion": "stretches In–S"}, {"frequency_cm-1": 252, "symmetry": "B2u (∥ b)", "relative_intensity": 55, "raman_active": false, "kinetic_energy": "S 44%, Mg 42%", "motion": "stretches Mg–S"}, {"frequency_cm-1": 262, "symmetry": "B3g", "relative_intensity": null, "raman_active": true, "kinetic_energy": "S 92%"}, {"frequency_cm-1": 266, "symmetry": "B1u (∥ c)", "relative_intensity": 67, "raman_active": false, "kinetic_energy": "S 38%, Sc 35%, In 15%"}, {"frequency_cm-1": 277, "symmetry": "Au", "relative_intensity": null, "raman_active": false, "kinetic_energy": "S 66%, Mg 29%", "motion": "stretches Mg–S"}, {"frequency_cm-1": 278, "symmetry": "B2u (∥ b)", "relative_intensity": 9, "raman_active": false, "kinetic_energy": "S 30%, Sc 29%, In 25%", "motion": "stretches In–S"}, {"frequency_cm-1": 281, "symmetry": "B1u (∥ c)", "relative_intensity": 18, "raman_active": false, "kinetic_energy": "S 62%, Sc 32%"}, {"frequency_cm-1": 289, "symmetry": "B3u (∥ a)", "relative_intensity": 100, "raman_active": false, "kinetic_energy": "Mg 64%, S 31%", "motion": "stretches Mg–S"}, {"frequency_cm-1": 297, "symmetry": "B1u (∥ c)", "relative_intensity": 16, "raman_active": false, "kinetic_energy": "Mg 47%, S 35%, Sc 17%"}, {"frequency_cm-1": 305, "symmetry": "B2g", "relative_intensity": null, "raman_active": true, "kinetic_energy": "S 92%", "motion": "stretches In–S"}, {"frequency_cm-1": 318, "symmetry": "Ag", "relative_intensity": null, "raman_active": true, "kinetic_energy": "S 91%", "motion": "stretches In–S"}, {"frequency_cm-1": 327, "symmetry": "B3u (∥ a)", "relative_intensity": 47, "raman_active": false, "kinetic_energy": "S 49%, Sc 33%, Mg 18%", "motion": "stretches Mg–S and In–S"}, {"frequency_cm-1": 331, "symmetry": "B3g", "relative_intensity": null, "raman_active": true, "kinetic_energy": "S 90%", "motion": "stretches In–S"}, {"frequency_cm-1": 333, "symmetry": "B1u (∥ c)", "relative_intensity": 37, "raman_active": false, "kinetic_energy": "S 52%, Sc 25%, Mg 22%", "motion": "stretches Mg–S and In–S"}, {"frequency_cm-1": 339, "symmetry": "B2u (∥ b)", "relative_intensity": 41, "raman_active": false, "kinetic_energy": "S 60%, Mg 20%, Sc 18%", "motion": "stretches Mg–S and In–S"}, {"frequency_cm-1": 369, "symmetry": "Ag", "relative_intensity": null, "raman_active": true, "kinetic_energy": "S 100%", "motion": "stretches In–S"}, {"frequency_cm-1": 378, "symmetry": "B1u (∥ c)", "relative_intensity": 4, "raman_active": false, "kinetic_energy": "S 64%, Mg 19%, Sc 17%", "motion": "stretches Mg–S and In–S"}]}, "ground_state": {"method": "r²SCAN", "program": "dft", "energy_above_hull_meV_per_atom": 9, "magnetic_order": "none"}, "notes_on_the_results": {"notes": ["The Born charges, as means over directions and each element's atoms, are 2.29 for Mg, 3.83 for Sc, 3.32 for In and −2.36 for S. A line's dipole needn't follow from the mean Born charges, since their principal values run from −3.37 to −1.56 for S."]}, "run_times": {"this_property": ["r²SCAN DFPT Γ-point phonons, permittivity and Born charges with their ground state (14 atoms, 72 k-points, further k-points of its own for the field's response): 76 s on 16 vCPUs (Intel Xeon)."]}}